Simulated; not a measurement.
{"material": "amorphous In₅₆Sn₂₅Zn₁₄Ga₅ oxide", "family": "amorphous oxide semiconductors", "design": {"base": "In", "second": "Sn", "second_percent": 25, "third": "Zn", "third_percent": 14, "fourth": "Ga", "fourth_percent": 5}, "nominal_atomic_percent": {"Ga": 1.96, "In": 21.92, "O": 60.86, "Sn": 9.78, "Zn": 5.48}, "method": "One cell of this glass, which learned potentials quenched from the melt and DFT then relaxed. One cell's values scatter about the glass's. Springs kept the hot anions from pairing. So fast a quench leaves more disorder than a real glass has, and the composition may really crystallise or unmix. VASP then calculated the cells in r²SCAN+rVV10 at one k-point, without spin. A cell counts as relaxed if no force is over 0.15 eV/Å. A learned potential proposes how the ions follow a strain or a field, and directions in which it slides are pinned. That can leave one cell's modulus a fifth too high. The moduli are Voigt's averages, an upper bound. Neighbours are counted within 1.32 times the cation's usual distance to its three nearest anions, and their means are over the cations. The mean bond length averages each kind of bond's median. The formation energy is from the elements' crystals and molecules, whose runs had their own cutoff and k-meshes, with no correction. The electrons' responses are plain r²SCAN's. ε∞ is from our DFT code, by perturbation theory on a 3×3×3 mesh, with the cells as VASP had relaxed them. The ions' part of κ is VASP's, with Born charges from a finite field at one k-point. The spectrum is VASP's, of independent electrons on a 3×3×3 mesh, with the empty bands raised by HSE06's shift. Tauc's line is fitted where α is 30,000 to 200,000 per cm, and no gap is given where it ends well below the cells' lowest transitions. The index is at 633 nm, from our DFT code's ε∞, with that spectrum's dispersion.", "check_against_measurements": {"summary": "Against measurements on dense films and bulk glasses of oxides and oxynitrides, this method's mean error, and its root-mean-square error in a change, were: density 1% low and 5% (45 cases); Young's modulus 18% low and 21% (29 cases); index 1% high and 3% (34 cases); dielectric constant κ 3% low and 37% (76 cases); Tauc gap 13% low and 23% (31 cases, and 1 with no value). Over amorphous materials of all sorts, they were 1% high and 2% for 50 bond lengths, and 1% high and 13% for 53 coordination numbers. No formation energy or thermal conductivity was compared. Those cases had ε∞ from VASP's finite field at one k-point, so the index and κ with our DFT code's ε∞ haven't been compared with measurements.", "properties": {"density": {"bar": "met", "least_change_taken_as_resolved": "12%"}, "Young's modulus": {"bar": "missed, with an error in a change of 21% (23% among films), against a bar of 11% and 64% for predicting no change", "least_change_taken_as_resolved": "26%"}, "refractive index": {"bar": "missed, with an error in a change of 4.1% among films, against a bar of 3.5% and 19% for predicting no change", "least_change_taken_as_resolved": "7%"}, "dielectric constant κ": {"bar": "missed, with an error in a change of 37% (45% among films), against a bar of 15% and 90% for predicting no change", "least_change_taken_as_resolved": "57%"}, "mean bond length": {"bar": "missed, with an error in a change of 2.7% among films, against a bar of 2% and 22% for predicting no change", "least_change_taken_as_resolved": "4%"}, "mean coordination number": {"bar": "missed, with an error in a change of 13% (15% among films), against a bar of 10% and 69% for predicting no change", "least_change_taken_as_resolved": "17%"}}}, "atoms_in_the_cell": {"Ga": 2, "In": 22, "O": 62, "Sn": 10, "Zn": 6}, "density_g_per_cm3": 6.641, "youngs_modulus_gpa": 105.265, "mean_coordination": 5.525, "mean_bond_length_angstrom": 2.108, "formation_energy_ev_per_atom": -1.784, "static_dielectric_constant": 16.085, "refractive_index": 2.146, "bulk_modulus_gpa": 106.784, "shear_modulus_gpa": 39.404, "electronic_dielectric_constant": 4.358, "hse06_gap_between_levels_at_gamma_ev": 2.224, "failures": [], "structure_from_the_learned_potential": {"cubic_cell_side_angstrom": 10.956, "positions_angstrom": {"Ga": [[6.163, 0.765, 8.884], [7.383, 0.811, 5.798]], "In": [[5.948, 3.106, 3.487], [4.778, 8.013, 2.072], [5.763, 6.322, 5.205], [3.932, 6.127, 7.91], [7.711, 9.053, 4.45], [2.143, 7.882, 10.942], [2.791, 2.333, 9.678], [2.847, 10.629, 7.53], [9.697, 3.007, 8.961], [0.572, 4.726, 5.874], [10.806, 9.554, 5.249], [0.388, 1.556, 4.185], [4.43, 4.493, 0.416], [8.788, 6.599, 7.305], [0.572, 8.11, 8.015], [2.268, 10.606, 1.676], [3.389, 3.162, 6.252], [5.925, 8.907, 7.385], [6.27, 3.566, 8.069], [3.164, 8.477, 4.971], [10.273, 3.661, 1.996], [7.483, 0.729, 1.465]], "O": [[10.123, 3.346, 4.138], [3.61, 9.335, 0.548], [7.347, 9.993, 8.558], [4.74, 6.533, 0.589], [9.838, 8.4, 6.803], [2.499, 7.396, 1.967], [1.584, 9.782, 8.88], [9.641, 5.705, 2.281], [8.356, 6.808, 9.457], [0.616, 2.006, 2.163], [3.857, 4.248, 2.961], [3.244, 4.668, 9.587], [3.368, 2.754, 0.668], [6.11, 4.754, 9.897], [0.755, 9.389, 0.754], [6.191, 10.38, 5.294], [9.136, 8.155, 0.939], [10.241, 0.922, 8.662], [3.973, 9.535, 3.263], [6.306, 0.46, 10.728], [2.245, 4.813, 7.157], [0.789, 3.33, 9.39], [5.851, 1.084, 2.795], [10.862, 6.004, 7.888], [2.309, 7.107, 8.927], [9.421, 10.86, 0.458], [9.598, 5.68, 5.435], [3.506, 10.486, 5.645], [1.832, 3.188, 4.764], [0.461, 10.411, 3.257], [1.545, 8.703, 6.194], [2.947, 1.03, 3.082], [0.593, 0.451, 5.858], [5.486, 7.278, 8.704], [9.559, 4.338, 10.805], [8.802, 10.574, 5.774], [4.061, 6.779, 3.968], [7.595, 2.303, 4.763], [9.727, 8.38, 3.81], [1.355, 4.551, 2.011], [6.478, 8.625, 0.206], [7.037, 4.872, 4.205], [6.008, 3.656, 1.475], [4.971, 4.704, 6.664], [8.445, 2.606, 1.61], [0.548, 6.405, 10.671], [6.924, 1.573, 7.376], [4.736, 10.336, 8.51], [4.758, 2.189, 5.037], [2.416, 1.764, 7.623], [4.842, 2.227, 8.892], [7.843, 4.626, 7.156], [6.559, 7.589, 3.373], [10.026, 9.185, 9.317], [4.443, 7.653, 6.415], [7.761, 2.685, 9.549], [1.74, 0.787, 10.785], [7.214, 7.632, 6.149], [1.217, 6.266, 4.519], [10.216, 3.223, 6.849], [7.567, 5.833, 0.832], [8.262, 10.337, 2.832]], "Sn": [[8.619, 3.885, 5.412], [1.318, 5.225, 9.133], [4.607, 0.324, 4.179], [6.433, 6.784, 10.346], [9.557, 6.376, 0.21], [7.542, 3.801, 0.237], [9.981, 9.593, 2.042], [0.148, 10.707, 10.12], [2.509, 5.8, 3.093], [2.45, 2.864, 2.428]], "Zn": [[10.367, 6.572, 3.844], [0.469, 1.679, 7.279], [7.69, 6.128, 2.747], [9.11, 10.122, 7.727], [5.114, 9.885, 10.494], [8.258, 9.298, 10.355]]}}, "structure_relaxed_by_dft": {"cubic_cell_side_angstrom": 10.94, "positions_angstrom": {"Ga": [[6.167, 0.774, 8.879], [7.378, 0.813, 5.779]], "In": [[5.928, 3.103, 3.487], [4.815, 8.025, 2.05], [5.762, 6.311, 5.192], [3.928, 6.122, 7.897], [7.712, 9.035, 4.449], [2.137, 7.867, 10.93], [2.785, 2.32, 9.669], [2.834, 10.62, 7.509], [9.678, 3.002, 8.947], [0.573, 4.72, 5.861], [10.796, 9.54, 5.241], [0.372, 1.552, 4.189], [4.427, 4.468, 0.403], [8.773, 6.597, 7.293], [0.571, 8.092, 8.002], [2.262, 10.586, 1.679], [3.385, 3.154, 6.245], [5.906, 8.905, 7.361], [6.259, 3.567, 8.055], [3.152, 8.439, 4.949], [10.272, 3.663, 1.983], [7.471, 0.737, 1.467]], "O": [[10.102, 3.337, 4.124], [3.589, 9.326, 0.548], [7.336, 9.982, 8.543], [4.709, 6.513, 0.599], [9.821, 8.392, 6.791], [2.465, 7.404, 1.978], [1.572, 9.769, 8.859], [9.647, 5.705, 2.263], [8.327, 6.827, 9.446], [0.616, 2.001, 2.162], [3.867, 4.219, 2.992], [3.236, 4.657, 9.577], [3.366, 2.73, 0.681], [6.104, 4.757, 9.874], [0.742, 9.367, 0.761], [6.187, 10.352, 5.299], [9.102, 8.156, 0.939], [10.219, 0.922, 8.648], [3.974, 9.515, 3.25], [6.288, 0.453, 10.724], [2.238, 4.805, 7.148], [0.786, 3.318, 9.386], [5.845, 1.073, 2.799], [10.831, 5.988, 7.888], [2.309, 7.101, 8.919], [9.403, 10.861, 0.462], [9.592, 5.681, 5.417], [3.525, 10.432, 5.645], [1.823, 3.174, 4.762], [0.454, 10.408, 3.255], [1.536, 8.659, 6.172], [2.942, 1.017, 3.095], [0.636, 0.435, 5.853], [5.464, 7.294, 8.704], [9.541, 4.343, 10.765], [8.818, 10.575, 5.753], [4.08, 6.764, 3.94], [7.582, 2.308, 4.743], [9.72, 8.366, 3.797], [1.377, 4.544, 1.994], [6.429, 8.614, 0.25], [7.031, 4.868, 4.195], [6.0, 3.64, 1.473], [4.964, 4.697, 6.646], [8.447, 2.61, 1.612], [0.542, 6.4, 10.652], [6.922, 1.583, 7.36], [4.722, 10.328, 8.491], [4.752, 2.171, 5.042], [2.419, 1.765, 7.613], [4.837, 2.234, 8.895], [7.827, 4.631, 7.142], [6.567, 7.584, 3.367], [10.005, 9.163, 9.309], [4.434, 7.629, 6.4], [7.742, 2.664, 9.543], [1.733, 0.785, 10.775], [7.206, 7.626, 6.142], [1.24, 6.243, 4.507], [10.19, 3.214, 6.838], [7.552, 5.826, 0.834], [8.25, 10.336, 2.842]], "Sn": [[8.603, 3.889, 5.398], [1.313, 5.212, 9.122], [4.6, 0.309, 4.177], [6.407, 6.78, 10.341], [9.537, 6.384, 0.203], [7.534, 3.797, 0.238], [9.96, 9.586, 2.038], [0.142, 10.688, 10.105], [2.532, 5.79, 3.073], [2.452, 2.85, 2.44]], "Zn": [[10.379, 6.571, 3.827], [0.472, 1.673, 7.265], [7.696, 6.123, 2.748], [9.102, 10.124, 7.718], [5.074, 9.874, 10.456], [8.223, 9.287, 10.332]]}}, "run_times": ["r²SCAN response to a field in our DFT code, 4 runs (99 to 102 atoms): 29 to 33 s each on one H100."]}